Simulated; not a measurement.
{"formula": "La3Au3Bi4", "space_group": "I-43d", "property": "surface energy and band edges", "of": {"face": "(1 1 0)", "terminations": ["2 Bi, with LaAu at 0.91 Å beneath it as cut", "LaAu, with Bi at 0.36 Å beneath it as cut"]}, "method": {"name": "r²SCAN+rVV10 on a slab, with HSE06 for the band edges that are marked so", "program": "dft", "known_error": "In our tests on ten faces, ionisation energies were on average 0.4 eV off in HSE06 and 0.8 in r²SCAN, and up to 1.1 and 1.7 too low (MgO), and seven faces' affinities 0.3 and 0.4 eV off on average, and up to 0.9 and 1.2; the surface energy is untested."}, "notes": ["The band edges given are the crystal's own.", "The surface stress is rough: in our test on one face of a metal, it went from 0.8 to 1.9 N/m with the mesh and the thickness.", "The cut breaks 15.9 La–Bi (3.53 to 3.62 Å), 6.6 Au–Bi (2.91 Å) and 5.3 La–Au (3.16 Å) bonds per nm², for the two new faces together.", "The slab's two sides differ, so its energy and stress are their means, and any pair of numbers is in the order of the terminations.", "The slab is bare and stoichiometric. A learned potential (PET-OMat) chose its cut and starting positions, from which r²SCAN+rVV10 relaxed it, with its middle held. A reconstruction may have been missed.", "The remaining notes are on the crystal's structure and ground state.", "The ground state's band edges weren't searched for again with spin–orbit coupling, so its gap with that may be too wide. The ground state's two gaps alone don't show whether spin–orbit coupling has inverted the bands.", "Without spin–orbit coupling, the gap in r²SCAN+rVV10 of a compound of Pb, Bi or Po can be far wider than the real one, as it is in PbTe and Bi₂Te₃.", "With spin–orbit coupling a gap in r²SCAN+rVV10 is usually too narrow, unless the bands are inverted, so it needn't be nearer the real one than the gap without."], "caution": "Some of these results are doubtful; see the notes after them.", "structure": {"cell": {"a": 10.334}, "sites": [["La", "12a", 0.375, 0, 0.25], ["Au", "12b", 0.875, 0, 0.25], ["Bi", "16c", 0.0874, 0.0874, 0.0874]], "relaxed_in": "r²SCAN+rVV10", "starting_structure": "a calculated one from the Materials Project", "slab": {"atoms": 60, "thickness_A": 21.9, "surface_cell": {"a": 8.95, "b": 8.95, "gamma": 109.5}}}, "values": {"mean_surface_energy_J_per_m2": 1.08, "ionisation_energy_eV": [4.78, 4.12], "electron_affinity_eV": [4.19, 3.53], "ionisation_energy_hse06_eV": [4.86, 4.09], "electron_affinity_hse06_eV": [4.08, 3.32], "work_function_eV": [4.47, 3.81], "mean_tensile_surface_stress_averaged_over_directions_N_per_m": 0.9, "outer_atoms_move_out_from_slab_middle_A": [{"Bi": 0.26}, {"Au": 0.27, "La": -0.37}]}, "ground_state": {"method": "r²SCAN+rVV10", "program": "dft", "energy_above_hull_meV_per_atom": 0, "magnetic_order": "none"}, "notes_on_the_results": {"notes": ["Relaxing forms new Bi–Bi bonds of 3.08 Å.", "It moves Bi atoms by up to 1.4 Å, so the values are of a face that has rearranged, and may no longer end as it was cut.", "The slab has no gap, because its faces have states of their own or charge passes between them. Moments or a larger reconstruction could open a gap and lower the energy.", "HSE06 was run on a mesh that is coarse for a slab with no gap, so its band edges are less sure.", "The values leave out spin–orbit coupling, which takes the crystal's gap from 0.59 to 0.39 eV, and can move both band edges. If it inverts the bands, the real face may have states that cross the gap.", "Another cut of this face gives 1.09 J/m²."]}, "run_times": {"this_property": ["The learned potential PET-OMat, first guess at the structure, which DFT may not use (20 atoms): 7 s on 4 vCPUs (AMD EPYC).", "The learned potential PET-OMat, screening and relaxations of candidate slabs, 3 runs (at most 128 atoms): from 74 s (1 face) to 2.3 min (7 faces) on 16 vCPUs, summing to 5.5 min.", "r²SCAN+rVV10 single point, 26 runs: from 17 s (40 atoms, 9 k-points, cell with vacuum) to 11 min (100 atoms, 28 k-points, cell with vacuum) on 16 vCPUs, summing to 95 min.", "r²SCAN+rVV10 single point, 3 runs (20 atoms): from 33 s (64 k-points) to 49 s (80 k-points) on 4 vCPUs (AMD EPYC), summing to 2.0 min.", "r²SCAN+rVV10 relaxation in a fixed cell, 15 runs (cell with vacuum): from 52 s (40 atoms, 9 k-points, 7 steps) to 10 min (100 atoms, 15 k-points, 5 steps) on 16 vCPUs, summing to 51 min.", "HSE06 single point with band energies (20 atoms, 3×3×3 k-mesh, bands at 3 k-points): 1.8 min on 16 vCPUs (AMD EPYC).", "r²SCAN+rVV10 single point with band energies, 2 runs (20 atoms, bands at 1 k-point): 11 s (3×3×3 k-mesh) and 32 s (32 k-points) on 4 vCPUs.", "r²SCAN+rVV10 single point with band energies (60 atoms, 49 k-points, bands at 20 k-points, cell with vacuum): 9.7 min on 16 vCPUs (Intel Xeon).", "HSE06 single point, 5 runs (cell with vacuum): from 1.8 min (40 atoms, 4 k-points) to 9.9 min (40 atoms, 9 k-points) on 16 vCPUs, summing to 24 min.", "Together these used 50 vCPU-hours.", "These runs were for 6 cuts of its faces together."]}}